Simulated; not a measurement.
{"formula": "YAgSi", "space_group": "P-62m", "property": "relaxed structure and formation energy", "method": {"name": "r²SCAN", "program": "dft", "known_error": "On alloys and other crystals with few anions or none in our tests, it missed measured formation enthalpies by 0.05 eV per atom and volumes by 1.5% on average."}, "notes": ["A learned potential took the relaxation's first steps, and DFT finished it. No distortion of lower symmetry was looked for, except any that an order of spins or orbitals brings, so the crystal may be unstable against one.", "The hull is built from a list of measured and predicted phases of these elements, in the same method. Most of those were relaxed by a learned potential and then loosely by DFT, which in a few left the potential's cell as it was.", "In our tests the cohesive energies of 22 transition metals missed by 0.4 eV per atom on average, and a compound carries its elements' errors in proportion.", "The states at the Fermi level are averaged over about 0.1 eV.", "A label such as Si1 counts that element's sites, in the structure's order.", "The formation energy is relative to hcp Y (ferromagnetic in r²SCAN, unlike the real metal; the moments lower it by about 40 meV per atom), fcc Ag and diamond Si."], "caution": "Some of these results are doubtful; see the notes after them.", "values": {"formation_energy_eV_per_atom": -0.641, "energy_above_hull_meV_per_atom": 0, "cohesive_energy_eV_per_atom": 4.53, "band_gap_eV": 0.0, "states_at_fermi_level_per_eV_per_atom": 0.13, "unenhanced_sommerfeld_coefficient_mJ_per_K2_per_mol_of_atoms": 0.31, "density_g_per_cm3": 6.22, "volume_Å3_per_atom": 20.0, "magnetic_order": "none", "dimensions_of_bonding": 3, "is_polar": false, "nearest_neighbours_Å": {"Ag–Si": 2.69, "Y–Si": 2.94}, "neighbours": {"Y": "5 Si (1 at 2.94 and 4 at 2.98 Å), 6 Ag (2 at 3.14 and 4 at 3.31 Å) and 4 Y at 3.66 Å", "Ag": "4 Si (2 at 2.69 and 2 at 2.73 Å), 2 Ag at 3.04 Å and 6 Y (2 at 3.14 and 4 at 3.31 Å)", "Si1": "6 Ag at 2.73 Å and 3 Y at 2.94 Å", "Si2": "3 Ag at 2.69 Å and 6 Y at 2.98 Å"}, "lowest_mixture_of_other_formulas": [{"formula": "YSi", "space_group": "Cmcm", "share_of_atoms": 0.667, "formation_energy_eV_per_atom": -0.9, "structure_is_from": "the Materials Project"}, {"formula": "Ag", "share_of_atoms": 0.333}], "energy_above_that_mixture_meV_per_atom": -41}, "structure": {"cell": {"a": 7.042, "c": 4.19}, "sites": [["Y", "3f", 0.4173, 0, 0], ["Ag", "3g", 0.7504, 0, 0.5], ["Si", "1a", 0, 0, 0], ["Si", "2d", "1/3", "2/3", 0.5]], "relaxed_in": "r²SCAN", "before_relaxation": {"source": "a calculated one from the Materials Project", "space_group": "P-62m", "cell": {"a": 7.038, "c": 4.194}, "sites": [["Y", "3f", 0.4173, 0, 0], ["Ag", "3g", 0.7503, 0, 0.5], ["Si", "1a", 0, 0, 0], ["Si", "2d", "1/3", "2/3", 0.5]]}}, "notes_on_the_results": {"notes": ["Another structure of this formula, one from Alexandria in space group P2_1/m, lies 4 meV per atom above the crystal, which counts as a tie, and has nearly the same volume.", "The relaxed crystal is itself among the listed phases, one from the Materials Project, and the Materials Project or the COD lists a sample in its space group.", "No lower state came from starting with parallel spins.", "It has no gap, as the valence and conduction bands overlap, by at least 0.26 eV."]}, "run_times": {"relaxation_and_ground_state": ["r²SCAN single point, 5 runs (9 atoms): from 16 s (225 k-points, light settings) to 96 s (225 k-points, spin-polarised, light settings) on 4 vCPUs, summing to 3.2 min.", "r²SCAN relaxation (9 atoms, 243 k-points, 4 steps): 78 s on 4 vCPUs (Intel Xeon).", "r²SCAN single point with band energies, 2 runs (9 atoms, 360 k-points): 18 s (bands at 134 k-points) and 20 s (bands at 364 k-points) on 16 vCPUs.", "r²SCAN single point with band energies, 2 runs (9 atoms, 360 k-points): 33 s (bands at 21 k-points) and 49 s (bands at 17 k-points) on 4 vCPUs (Intel Xeon).", "Together these used 34 vCPU-minutes."]}}